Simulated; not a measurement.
{"material": "amorphous Si₆₉Ge₃₁ oxide", "family": "silicate glasses and oxynitrides", "design": {"base": "Si", "second": "Ge", "second_percent": 31, "third": null, "third_percent": 0, "fourth": null, "fourth_percent": 0, "nitrogen": 0}, "nominal_atomic_percent": {"Ge": 10.33, "O": 66.67, "Si": 23.0}, "method": "One cell of this glass, which learned potentials quenched from the melt and DFT then relaxed. One cell's values scatter about the glass's. Springs kept the hot anions from pairing. So fast a quench leaves more disorder than a real glass has, and the composition may really crystallise or unmix. VASP then calculated the cells in r²SCAN+rVV10 at one k-point, without spin. A cell counts as relaxed if no force is over 0.15 eV/Å. A learned potential proposes how the ions follow a strain or a field, and directions in which it slides are pinned. That can leave one cell's modulus a fifth too high. The moduli are Voigt's averages, an upper bound. Neighbours are counted within 1.32 times the cation's usual distance to its three nearest anions, and their means are over the cations. The mean bond length averages each kind of bond's median. The formation energy is from the elements' crystals and molecules, whose runs had their own cutoff and k-meshes, with no correction. The electrons' responses are plain r²SCAN's. The spectrum is of independent electrons on a finer mesh, with the empty bands raised by HSE06's shift. Tauc's line is fitted where α is 30,000 to 100,000 per cm, and no gap is given where it ends well below the cells' lowest transitions. The index is at 633 nm, from ε∞ in a finite field, with that spectrum's dispersion.", "check_against_measurements": {"summary": "Against measurements on dense films and bulk glasses of oxides and oxynitrides, this method's mean error, and its root-mean-square error in a change, were: density 1% low and 5% (45 cases); Young's modulus 18% low and 21% (29 cases); index 1% high and 3% (34 cases); dielectric constant κ 3% low and 37% (76 cases); Tauc gap 13% low and 23% (31 cases, and 1 with no value). Over amorphous materials of all sorts, they were 1% high and 2% for 50 bond lengths, and 1% high and 13% for 53 coordination numbers. No formation energy or thermal conductivity was compared.", "properties": {"density": {"bar": "met", "least_change_taken_as_resolved": "12%"}, "Young's modulus": {"bar": "missed, with an error in a change of 21% (23% among films), against a bar of 11% and 64% for predicting no change", "least_change_taken_as_resolved": "26%"}, "refractive index": {"bar": "missed, with an error in a change of 4.1% among films, against a bar of 3.5% and 19% for predicting no change", "least_change_taken_as_resolved": "7%"}, "dielectric constant κ": {"bar": "missed, with an error in a change of 37% (45% among films), against a bar of 15% and 90% for predicting no change", "least_change_taken_as_resolved": "57%"}, "Tauc gap": {"bar": "missed, with an error in a change of 23%, against a bar of 9% and 39% for predicting no change", "least_change_taken_as_resolved": "26%"}, "mean bond length": {"bar": "missed, with an error in a change of 2.7% among films, against a bar of 2% and 22% for predicting no change", "least_change_taken_as_resolved": "4%"}, "mean coordination number": {"bar": "missed, with an error in a change of 13% (15% among films), against a bar of 10% and 69% for predicting no change", "least_change_taken_as_resolved": "17%"}}}, "atoms_in_the_cell": {"Ge": 10, "O": 66, "Si": 23}, "density_g_per_cm3": 2.566, "youngs_modulus_gpa": 53.291, "mean_coordination": 4.0, "mean_bond_length_angstrom": 1.659, "formation_energy_ev_per_atom": -2.574, "static_dielectric_constant": 4.046, "refractive_index": 1.49, "tauc_gap_ev": 5.784, "bulk_modulus_gpa": 36.98, "shear_modulus_gpa": 21.15, "electronic_dielectric_constant": 2.194, "hse06_gap_between_levels_at_gamma_ev": 6.049, "failures": [], "structure_from_the_learned_potential": {"cubic_cell_side_angstrom": 11.658, "positions_angstrom": {"Ge": [[7.571, 1.171, 5.532], [3.434, 3.394, 1.29], [8.389, 2.405, 11.507], [6.979, 6.088, 8.47], [9.807, 4.95, 7.944], [10.326, 2.518, 6.326], [5.577, 4.217, 10.797], [2.394, 5.763, 3.398], [7.536, 9.181, 8.715], [10.169, 9.466, 7.692]], "O": [[10.133, 5.664, 9.472], [5.721, 2.105, 8.408], [8.254, 6.35, 5.269], [10.75, 8.876, 9.229], [7.225, 10.89, 0.881], [5.997, 1.894, 5.781], [9.357, 8.302, 6.684], [4.037, 3.065, 4.425], [5.802, 5.158, 4.719], [9.387, 11.211, 2.221], [11.434, 5.452, 11.59], [7.557, 9.507, 3.101], [5.184, 8.779, 2.346], [9.994, 6.659, 2.278], [3.579, 0.763, 9.397], [8.684, 1.997, 6.585], [8.226, 1.26, 3.93], [4.25, 3.661, 9.814], [11.396, 1.251, 5.669], [3.544, 1.7, 6.998], [6.09, 5.642, 9.916], [2.495, 2.82, 11.591], [4.836, 4.333, 0.747], [7.843, 7.502, 9.06], [8.056, 4.794, 7.955], [2.471, 4.475, 2.247], [0.73, 9.247, 11.323], [5.529, 11.288, 8.058], [10.772, 3.45, 4.852], [10.439, 5.923, 6.642], [3.107, 5.388, 4.965], [0.95, 7.187, 9.743], [11.442, 10.287, 6.872], [8.782, 10.34, 8.241], [8.408, 0.801, 10.753], [7.321, 7.099, 2.128], [3.148, 9.53, 3.952], [5.834, 0.48, 10.595], [3.571, 1.921, 2.222], [8.96, 8.786, 1.022], [10.592, 7.616, 4.55], [10.786, 1.539, 3.016], [6.443, 9.097, 7.352], [3.322, 7.117, 2.892], [8.841, 6.158, 0.088], [1.73, 6.97, 0.54], [1.362, 0.46, 7.956], [7.322, 11.178, 5.989], [2.328, 10.387, 6.26], [10.624, 3.409, 7.791], [1.97, 2.785, 8.945], [6.873, 3.104, 11.05], [1.552, 9.599, 8.728], [2.091, 5.048, 10.328], [6.197, 7.707, 4.525], [8.642, 2.092, 1.541], [2.702, 9.226, 1.431], [9.574, 3.61, 11.065], [7.133, 9.94, 10.217], [3.275, 0.458, 4.401], [0.31, 8.39, 2.256], [4.693, 4.0, 6.739], [1.509, 2.321, 3.921], [6.153, 6.46, 6.964], [0.695, 6.07, 3.509], [4.862, 10.423, 5.643]], "Si": [[7.197, 11.355, 10.994], [2.674, 3.571, 10.168], [0.609, 8.762, 9.763], [5.179, 0.749, 9.158], [8.767, 7.181, 1.361], [2.585, 1.432, 8.297], [6.544, 8.236, 3.037], [1.336, 8.493, 0.979], [6.027, 10.526, 6.722], [4.41, 4.442, 5.194], [6.624, 6.404, 5.402], [9.943, 5.195, 11.009], [8.31, 10.09, 1.787], [11.611, 2.14, 4.269], [5.025, 2.432, 6.974], [9.664, 7.03, 5.737], [1.276, 10.584, 7.451], [3.382, 10.651, 5.069], [11.259, 7.196, 3.128], [9.253, 1.111, 2.678], [3.087, 1.926, 3.777], [3.605, 8.68, 2.668], [1.111, 6.132, 10.96]]}}, "structure_relaxed_by_dft": {"cubic_cell_side_angstrom": 11.626, "positions_angstrom": {"Ge": [[7.559, 1.168, 5.519], [3.418, 3.375, 1.277], [8.377, 2.384, 11.455], [6.963, 6.066, 8.447], [9.789, 4.94, 7.929], [10.314, 2.514, 6.321], [5.56, 4.195, 10.759], [2.393, 5.753, 3.38], [7.514, 9.148, 8.703], [10.12, 9.451, 7.664]], "O": [[10.106, 5.67, 9.451], [5.717, 2.091, 8.387], [8.229, 6.329, 5.242], [10.693, 8.861, 9.207], [7.209, 10.862, 0.899], [5.986, 1.899, 5.759], [9.299, 8.288, 6.663], [4.031, 3.057, 4.409], [5.792, 5.137, 4.695], [9.388, 11.175, 2.219], [11.404, 5.435, 11.571], [7.562, 9.477, 3.117], [5.181, 8.786, 2.336], [9.963, 6.635, 2.277], [3.561, 0.767, 9.369], [8.669, 1.998, 6.575], [8.207, 1.255, 3.915], [4.236, 3.632, 9.774], [11.375, 1.244, 5.653], [3.532, 1.698, 6.972], [6.06, 5.631, 9.888], [2.473, 2.801, 11.549], [4.829, 4.308, 0.746], [7.842, 7.47, 9.042], [8.036, 4.763, 7.933], [2.455, 4.466, 2.225], [0.702, 9.236, 11.297], [5.516, 11.242, 8.043], [10.757, 3.456, 4.848], [10.415, 5.919, 6.627], [3.099, 5.383, 4.95], [0.934, 7.172, 9.722], [11.402, 10.252, 6.831], [8.742, 10.335, 8.226], [8.389, 0.779, 10.707], [7.29, 7.077, 2.132], [3.129, 9.481, 3.95], [5.81, 0.468, 10.581], [3.578, 1.903, 2.207], [8.936, 8.755, 1.019], [10.562, 7.615, 4.542], [10.763, 1.551, 3.004], [6.426, 9.051, 7.332], [3.34, 7.092, 2.86], [8.803, 6.123, 0.094], [1.722, 6.969, 0.552], [1.339, 0.463, 7.929], [7.317, 11.143, 5.982], [2.333, 10.357, 6.253], [10.62, 3.4, 7.79], [1.947, 2.791, 8.903], [6.861, 3.087, 11.003], [1.528, 9.578, 8.704], [2.104, 5.048, 10.317], [6.163, 7.696, 4.521], [8.618, 2.08, 1.524], [2.694, 9.221, 1.425], [9.562, 3.59, 11.013], [7.107, 9.89, 10.212], [3.268, 0.448, 4.388], [0.3, 8.389, 2.26], [4.679, 3.996, 6.727], [1.516, 2.322, 3.907], [6.131, 6.433, 6.944], [0.696, 6.065, 3.497], [4.862, 10.394, 5.619]], "Si": [[7.175, 11.312, 10.975], [2.659, 3.563, 10.13], [0.584, 8.745, 9.74], [5.165, 0.74, 9.14], [8.734, 7.152, 1.359], [2.564, 1.434, 8.268], [6.527, 8.223, 3.037], [1.322, 8.494, 0.982], [6.02, 10.484, 6.706], [4.399, 4.433, 5.18], [6.603, 6.387, 5.383], [9.917, 5.177, 10.982], [8.303, 10.061, 1.794], [11.589, 2.144, 4.256], [5.015, 2.427, 6.957], [9.63, 7.018, 5.719], [1.26, 10.556, 7.423], [3.378, 10.612, 5.055], [11.223, 7.187, 3.123], [9.237, 1.109, 2.665], [3.088, 1.914, 3.761], [3.602, 8.663, 2.651], [1.11, 6.123, 10.941]]}}, "run_times": ["melt and quench on the learned potential PET-MAD-S 1.6, 2 runs (99 atoms): 3,506 to 3,688 s each on 4 vCPUs (Intel Xeon).", "r²SCAN+rVV10 relaxation in VASP, 6 runs (99 to 102 atoms): 552 to 1,271 s each on 16 vCPUs (AMD EPYC, Intel Xeon).", "r²SCAN response to a field in VASP, 4 runs (99 to 102 atoms): 1,110 to 2,840 s each on 16 vCPUs (AMD EPYC, Intel Xeon).", "r²SCAN response to a field in VASP (again, by damped steps, as the Born charges had missed their sum rule), 3 runs (99 atoms): 1,234 to 3,696 s each on 16 vCPUs (AMD EPYC).", "r²SCAN+rVV10 force constants in VASP, 4 runs (99 to 102 atoms): 1,093 to 1,314 s each on 16 vCPUs (AMD EPYC, Intel Xeon).", "r²SCAN+rVV10 elastic constants in VASP, 5 runs (99 to 102 atoms): 1,538 to 2,593 s each on 16 vCPUs (AMD EPYC, Intel Xeon).", "HSE06 levels in VASP, 4 runs (99 to 102 atoms): 191 to 420 s each on 16 vCPUs (AMD EPYC, Intel Xeon).", "r²SCAN optical spectrum in VASP, 4 runs (99 to 102 atoms): 524 to 1,480 s each on 16 vCPUs (AMD EPYC, Intel Xeon).", "melt and quench on the learned potential PET-MAD-S 1.6 (with VASP's single points, to correct its pressure), 4 runs (99 to 102 atoms): 5,595 to 6,265 s each on 4 vCPUs (AMD EPYC).", "r²SCAN+rVV10 elastic constants in VASP, with no result: 1,798 s on 16 vCPUs (AMD EPYC)."]}